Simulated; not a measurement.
{"material": "amorphous Ge₁₅Se₇₅Te₁₀", "nominal_atomic_percent": {"Ge": 15.0, "Se": 75.0, "Te": 10.0}, "how_its_cells_were_made": "A learned potential (a NEP) cooled 6 melts of about 100 atoms (starting temperature 1200 K) at 0.7 K/ps, under 0.3 GPa, and another, PET-MAD, annealed them. VASP, in r²SCAN+rVV10 without spin, then relaxed each glass's atoms and volume at 0 K. The melts were cooled under a load, which was chosen to bring six trial glasses near their measured densities. So fast a quench leaves more disorder than a real glass has, and the composition may really crystallise or unmix.", "cell": "Number 2 of 6. One cell's values scatter about the glass's.", "atoms_in_the_cell": {"Ge": 15, "Se": 75, "Te": 10}, "structure": {"method": "A learned potential's quench, last relaxed in r²SCAN+rVV10 by our DFT code.", "cubic_cell_side_angstrom": 14.676, "positions_angstrom": {"Ge": [[10.82, 11.35, 3.63], [13.41, 5.59, 5.63], [5.32, 10.23, 5.13], [11.82, 13.59, 0.84], [8.05, 14.36, 1.31], [2.69, 6.09, 1.17], [4.49, 0.08, 0.5], [6.59, 5.67, 8.0], [4.49, 3.14, 14.46], [1.34, 9.73, 11.07], [5.99, 6.17, 0.77], [13.95, 7.29, 12.29], [5.6, 13.43, 6.45], [5.32, 2.5, 7.06], [11.56, 12.42, 7.11]], "Se": [[6.65, 8.07, 10.41], [13.61, 4.2, 8.95], [13.92, 9.6, 9.99], [7.05, 9.94, 13.91], [14.34, 1.0, 13.89], [13.96, 1.35, 4.3], [7.05, 13.77, 8.28], [12.23, 13.18, 3.14], [10.92, 8.08, 9.18], [0.89, 4.64, 5.34], [2.44, 13.66, 0.99], [8.51, 0.01, 3.62], [8.96, 10.71, 2.27], [12.42, 1.21, 0.58], [4.23, 7.68, 0.31], [13.65, 11.41, 6.56], [3.94, 4.23, 6.27], [8.3, 0.48, 11.65], [1.53, 3.1, 10.82], [12.13, 9.33, 3.58], [7.38, 7.54, 6.66], [6.02, 8.86, 3.31], [8.07, 2.24, 10.12], [4.45, 1.22, 13.06], [14.06, 7.22, 9.91], [4.9, 2.01, 1.86], [6.08, 13.05, 0.95], [0.46, 6.81, 1.54], [9.59, 1.5, 13.32], [1.21, 8.48, 13.09], [11.49, 7.05, 0.06], [6.48, 12.26, 4.64], [0.59, 3.11, 3.56], [13.29, 12.16, 14.38], [1.75, 12.05, 11.45], [11.94, 4.57, 12.14], [5.47, 11.14, 10.7], [6.15, 4.6, 13.65], [9.77, 11.84, 5.69], [7.44, 3.67, 6.98], [4.65, 2.06, 9.28], [8.01, 7.8, 13.3], [12.14, 0.06, 6.9], [5.71, 5.04, 2.86], [11.9, 8.41, 12.89], [10.21, 2.44, 9.23], [3.77, 12.16, 7.35], [10.3, 1.45, 3.18], [7.6, 5.92, 10.15], [7.93, 1.84, 0.26], [5.89, 9.27, 7.27], [8.12, 7.19, 0.89], [8.28, 9.0, 3.9], [10.36, 5.19, 13.83], [5.06, 0.84, 5.42], [4.23, 5.49, 8.31], [10.05, 5.14, 4.6], [1.2, 3.4, 8.55], [2.35, 4.22, 14.43], [12.15, 5.74, 3.64], [14.31, 10.19, 2.95], [0.93, 8.35, 3.35], [12.2, 14.58, 11.34], [13.98, 5.06, 13.14], [1.37, 1.1, 0.82], [10.49, 11.98, 9.23], [2.93, 8.82, 9.52], [1.49, 0.71, 11.13], [12.23, 4.07, 7.06], [0.81, 14.19, 4.55], [3.08, 10.98, 5.37], [14.0, 7.67, 6.61], [9.61, 12.93, 0.19], [0.46, 13.29, 6.67], [3.44, 5.55, 3.35]], "Te": [[9.2, 3.73, 2.68], [11.66, 8.65, 6.73], [3.9, 11.71, 12.71], [4.25, 7.28, 11.04], [4.98, 14.18, 9.71], [7.58, 11.58, 12.11], [12.14, 12.15, 12.09], [9.93, 1.27, 6.95], [9.17, 9.82, 8.67], [14.17, 0.08, 9.72]]}}, "density": {"method": "The volume that VASP's r²SCAN+rVV10 gave after the learned potential's quench.", "known_error": "It was about 4% under the measured density in 32 chalcogenide glasses and films.", "g_per_cm3": 4.35}, "thermal_conductivity": {"method": "Calculated by the harmonic theory of Allen and Feldman, in r²SCAN+rVV10 without spin, by our plane-wave PAW DFT code. That relaxed the cell's atoms again at its volume, to 0.003 eV/Å, and found its force constants by perturbation theory, at 300 eV and Γ. They were interpolated to 4×4×4 wavevectors, with the long-ranged forces of the Born charges. A mode's diffusivity sums its couplings to the others by the heat flux, and we gave that sum's delta function a Gaussian's standard deviation of 0.35 meV, which is four spacings of the lower half of the modes. The modes have Bose–Einstein statistics, and the structure is frozen at every temperature. Anharmonicity, the long free paths of sound waves, any electrons' heat and a film's interfaces are left out.", "known_error": "It usually reads low, and it failed its check on changes. For about 35 chalcogenide glasses and films at room temperature, it gave a median of about 0.75 of the measured value, and 0.6 to 1.15 for eight in ten. Most bulk selenides read about 0.7, as did Ge₂Sb₂Te₅, the best-measured film, while one laboratory's films and two Te-rich glasses mostly read high. It followed the changes among bulk Ge–Ga–Se glasses, but among like tellurides it did worse than assuming none. Other temperatures are unchecked, and many such glasses soften or crystallise below 600 K.", "cautions": ["Some of these results are doubtful; see the notes after them."], "at_300_k_w_per_m_k": 0.125, "along_x_y_and_z_at_300_k_w_per_m_k": [0.129, 0.129, 0.118], "by_temperature_w_per_m_k": {"100 K": 0.116, "150 K": 0.121, "200 K": 0.123, "250 K": 0.125, "300 K": 0.125, "400 K": 0.126, "500 K": 0.126, "600 K": 0.126}, "notes_on_the_results": {"cautions": ["In this cell, some interpolated modes away from Γ are imaginary, and are left out."]}}, "dielectric_response": {"method": "Perturbation theory in r²SCAN+rVV10 by our DFT code, on one shifted k-point, with the ions' part from the harmonic modes at Γ. One soft mode can dominate that part in a cell.", "known_error": "These weren't checked against measurements, and defect levels in a quenched cell's gap can inflate them. In 99 chalcogenide cells the electronic constant was a median 6% above that of a method in VASP, and the static one 9%.", "electronic_dielectric_constant": 7.18, "static_dielectric_constant": 9.77, "mean_born_charges_e": {"Ge": 2.45, "Se": -0.58, "Te": 0.7}}, "run_times": ["r²SCAN+rVV10 relaxation, perturbation theory with a field and Allen–Feldman sums in our DFT code (100 atoms): 1,215 s on 16 vCPUs (AMD EPYC)."]}